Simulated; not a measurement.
{"formula": "InOsO4", "space_group": "P2_1/c", "property": "band gap", "method": {"name": "HSE06, without phonons or spin–orbit coupling", "program": "dft", "known_error": "In our one test on a magnet of a 4d or 5d metal HSE06's gap was about 2 eV wider than the measured one, and in 44 magnetic insulators of 3d metals it missed by 0.7 eV on average."}, "notes": ["HSE06's band edges were sought on its k-mesh, at points where the ground state's bands lie at or near their edges, and where its own levels pointed to a narrower gap. So a place that symmetry doesn't fix is usually taken from those bands, and is only rough.", "Spin–orbit coupling, which is left out, may change this gap.", "Coordinates of k are in the reciprocal axes of the conventional cell.", "The remaining notes are on the crystal's structure and ground state.", "The magnetic orders were compared without spin–orbit coupling, which is strong on Os, and can change which is lowest.", "r²SCAN can choose the wrong magnetic order, or give one to a crystal that really has none."], "caution": "Some of these results are doubtful; see the notes after them.", "structure": {"cell": {"a": 5.715, "b": 4.723, "c": 5.605, "beta": 110.29}, "sites": [["In", "2a", 0, 0, 0], ["Os", "2d", 0.5, 0, 0.5], ["O", "4e", 0.1708, 0.1657, 0.3744], ["O", "4e", 0.372, 0.7112, 0.6782]], "relaxed_in": "r²SCAN", "starting_structure": "a calculated one from the Alexandria database"}, "values": {"band_gap_eV": 1.71, "gap_type": "indirect, but nearly direct", "valence_top_at": "near k = (0.46, 0.35, −0.29)", "conduction_bottom_at": "zone-boundary point k = (0.5, 0.5, −0.5)", "least_direct_gap_eV": 1.73, "least_direct_gap_at": "zone-boundary point k = (0.5, 0.5, −0.5)", "band_gap_with_spin_orbit_eV": null}, "ground_state": {"method": "r²SCAN", "program": "dft", "energy_above_hull_meV_per_atom": 1, "band_gap_eV": 0.48, "band_gap_with_spin_orbit_eV": 0.42, "magnetic_order": "antiferromagnetic"}, "notes_on_the_results": {"notes": ["HSE06 can hold up moments and open a false gap in a compound of a 4d or 5d metal that is really a metal, as many ruthenates and molybdates are.", "HSE06 with spin–orbit coupling isn't set up here for magnets. The change that the coupling makes in r²SCAN would leave a gap of 1.64 eV, but what it does to this partly filled shell there needn't hold in HSE06."]}, "run_times": {"this_property": ["HSE06 single point with band energies (12 atoms, 75 k-points, bands at 8 k-points, spin-polarised): 59 s on 16 vCPUs (Intel Xeon)."]}}